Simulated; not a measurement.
{"property": "energy of a planar fault", "host": "AlSb", "host_structure": "zinc-blende", "fault": "antiphase boundary on (1 1 0)", "condition": "−2% of biaxial strain", "series": ["The antiphase boundary on (1 1 0) in zinc-blende AlSb, by biaxial strain"], "definition": "The energy is the excess over the perfect crystal, for each unit of the fault's area. The two elements change places across the boundary, so that as built like atoms bond, as many of each. As it relaxed, its two sides moved 0.3 Å sideways from the ideal structure's. The strain lies in the fault's plane, and the crystal is free along the normal.", "method": "r²SCAN, with plane waves and PAW, in a periodic cell of 56 atoms with no vacuum, and two boundaries in its 62 Å. Its structure was searched for in the unstrained neutral crystal. The learned potential PET-MAD relaxed 4 shaken starts, and 4 in cells doubled in the plane. r²SCAN relaxed the ideal structure, the potential's lowest and a shake of the best, with the atoms and the cell's third vector free. No atom was added or removed. The best was then shaken and relaxed again with the biaxial strain, so a quite different form that this favours would be missed. The plane waves faded out smoothly about a cutoff of 300 eV, with Gaussian smearing of 0.01 eV, and energies are taken to zero width. It was relaxed on 6×5×1 k-points, and its energy is on 11×8×1. The DFT code's search for lower electronic states ran on each final structure, and included magnetic ones. HSE06, PBEsol and LDA repeated it as single points on r²SCAN's structures, at 300, 300 and 300 eV. The structures were scaled by 0.997 for PBEsol and 0.989 for LDA, which brings the pure host to that functional's own volume. HSE06 took the coarser mesh, and its energies add r²SCAN's change from that to the finer one. TASK gave band edges alone. There is no spin–orbit coupling, and no vibration or temperature. Neighbours are listed out to 3.26 Å, or to 1.22 times the nearest one's distance if that is more.", "known_errors": "Boundaries of this sort haven't been checked against measurements. Cells half as long again moved 14 faults' energies by 1.2 mJ/m² (0.5%) on average, and at most by 9 (2.5%). A search with about three times the starts changed none of 19 boundaries drawn at random. The effect of strain or of carriers hasn't been checked against measurements.", "fault_energy_mJ_per_m2": {"r2SCAN": 475, "HSE06": 460, "PBEsol": 420, "LDA": 441}, "agreement": "The methods agree on the sign. They span 55, or 12% of their mean size.", "band_edges": {"about": "These are one-electron levels of the repeated cell, with no exciton. Each shift is from the perfect crystal's edge, aligned by the atoms' potentials midway between faults, and a narrowing over the gap means that the bands overlap. r²SCAN looked for the edges at the crystal's valleys and along lines of the plane's zone, and the other functionals took its best k-points, which are in the cell's first two reciprocal vectors. A share is a level's within 4 Å of a fault's middle, where 29% of the atoms lie. A level that the fault binds weakly or repels depends on the faults' spacing. A shift away from the gap comes from the repetition, and a lone fault has none. Against 12 measured falls of an exciton's energy at stacking faults, HSE06's narrowing had a median error of 23% (0.03 eV). It was within 15% for six of seven faults in 4H-SiC and 78% too large for the (4,1) fault, and 31 to 52% too small in GaN, ZnO and GaAs. Other boundaries' levels weren't checked. Cells half as long again moved five narrowings by 0.02 eV (14%) on average, and more than doubled 3C-SiC's, which is polar.", "HSE06": {"perfect_gap_eV": 1.428, "narrowing_eV": 0.146, "last_filled_level": {"shift_eV": 0.087, "share_near_a_fault": 0.6, "k_in_the_plane": [0.0, 0.0]}, "first_empty_level": {"shift_eV": -0.059, "share_near_a_fault": 0.35, "k_in_the_plane": [0.0, 0.0]}}, "r2SCAN": {"perfect_gap_eV": 1.154, "narrowing_eV": 0.166, "last_filled_level": {"shift_eV": 0.1, "share_near_a_fault": 0.61, "k_in_the_plane": [0.0, 0.0]}, "first_empty_level": {"shift_eV": -0.065, "share_near_a_fault": 0.37, "k_in_the_plane": [0.0, 0.0]}}, "TASK": {"perfect_gap_eV": 1.774, "narrowing_eV": 0.296, "last_filled_level": {"shift_eV": 0.188, "share_near_a_fault": 0.66, "k_in_the_plane": [0.0, 0.0]}, "first_empty_level": {"shift_eV": -0.108, "share_near_a_fault": 0.43, "k_in_the_plane": [0.0, 0.0]}}, "agreement_on_the_narrowing": "The methods agree on the sign. They span 0.15, or 74% of their mean size."}, "at_the_fault_r2SCAN": {"energy_for_each_cell_of_the_plane_meV": 768.3, "area_of_that_cell_ang2": 25.92, "on_the_coarser_mesh_mJ_per_m2": 475, "expansion_along_the_normal_ang": 0.064, "nearest_inequivalent_atoms": [{"element": "Al", "height_ang": -3.35, "neighbours_ang": "2 Sb at 2.636, 1 Sb at 2.667, 1 Sb at 2.681"}, {"element": "Sb", "height_ang": -3.35, "neighbours_ang": "2 Al at 2.636, 1 Al at 2.657, 1 Al at 2.675"}, {"element": "Sb", "height_ang": -1.21, "neighbours_ang": "2 Al at 2.658, 1 Al at 2.681, 1 Sb at 2.828"}, {"element": "Al", "height_ang": -1.04, "neighbours_ang": "1 Al at 2.543, 2 Sb at 2.658, 1 Sb at 2.675"}]}, "perfect_crystal_r2SCAN": {"space_group": "F-43m (216)", "unstrained_cell_to_which_the_indices_refer": {"a_ang": 6.178, "b_ang": 6.178, "c_ang": 6.178, "alpha": 90.0, "beta": 90.0, "gamma": 90.0}, "bulk_modulus_at_fixed_shape_and_sites_GPa": 56, "unstrained_gap_eV": 1.5, "stress_xx_yy_zz_GPa_tension_positive": [-2.7, -2.1, 0.0], "atoms": [{"element": "Al", "neighbours_ang": "2 Sb at 2.641, 2 Sb at 2.663", "bader_charge_e": 1.87}, {"element": "Sb", "neighbours_ang": "2 Al at 2.641, 2 Al at 2.663", "bader_charge_e": -1.87}]}, "structure_r2SCAN": {"space_group": "Pnnm (58)", "cell_ang": [[4.281, 0.0, 0.0], [0.0, 6.054, 0.0], [0.0, 0.0, 62.087]], "atoms_ang": ["Al 2.140 3.145 1.045", "Sb 0.000 4.691 1.049", "Al 0.000 0.118 3.262", "Sb 2.140 1.664 3.257", "Al 2.140 3.145 5.469", "Sb 0.000 4.691 5.476", "Al 0.000 0.118 7.690", "Sb 2.140 1.663 7.681", "Al 2.140 3.143 9.893", "Sb 0.000 4.689 9.905", "Al 0.000 0.137 12.108", "Sb 2.140 1.676 12.108", "Al 2.140 3.011 14.427", "Sb 0.000 4.577 14.248", "Sb 0.000 -0.030 16.677", "Al 2.140 1.536 16.498", "Sb 2.140 2.871 18.817", "Al 0.000 4.409 18.817", "Sb 0.000 -0.142 21.020", "Al 2.140 1.404 21.032", "Sb 2.140 2.883 23.244", "Al 0.000 4.429 23.235", "Sb 0.000 -0.144 25.449", "Al 2.140 1.402 25.456", "Sb 2.140 2.883 27.668", "Al 0.000 4.429 27.663", "Sb 0.000 -0.145 29.876", "Al 2.140 1.401 29.880", "Sb 2.140 2.883 32.092", "Al 0.000 4.429 32.089", "Sb 0.000 -0.144 34.301", "Al 2.140 1.402 34.306", "Sb 2.140 2.883 36.519", "Al 0.000 4.429 36.513", "Sb 0.000 -0.144 38.724", "Al 2.140 1.402 38.734", "Sb 2.140 2.885 40.949", "Al 0.000 4.431 40.936", "Sb 0.000 -0.156 43.152", "Al 2.140 1.382 43.152", "Sb 2.140 2.997 45.292", "Al 0.000 4.563 45.470", "Al 0.000 -0.016 47.542", "Sb 2.140 1.549 47.720", "Al 2.140 3.164 49.860", "Sb 0.000 4.703 49.860", "Al 0.000 0.116 52.076", "Sb 2.140 1.661 52.063", "Al 2.140 3.145 54.278", "Sb 0.000 4.691 54.288", "Al 0.000 0.118 56.499", "Sb 2.140 1.664 56.493", "Al 2.140 3.145 58.706", "Sb 0.000 4.691 58.711", "Al 0.000 0.118 60.923", "Sb 2.140 1.664 60.920"]}, "run_times": ["r²SCAN relaxation of the perfect crystal, in the DFT code (2 atoms): 8 s on 8 vCPUs (AMD EPYC).", "a search of a boundary's structures on the learned potential PET-MAD (56 atoms): 66 s on 16 vCPUs (AMD EPYC).", "r²SCAN relaxation of a fault, with single points of it and of the perfect crystal, in the DFT code (56 atoms): 586 s on 16 vCPUs (Intel Xeon).", "r²SCAN relaxation of a fault under its strain or carriers, with single points of it and of the perfect crystal, in the DFT code (56 atoms): 307 s on 16 vCPUs (AMD EPYC).", "HSE06 single points on r²SCAN's structures, in the DFT code (56 atoms): 475 s on 16 vCPUs (AMD EPYC).", "PBEsol search for the perfect crystal's volume, in the DFT code (2 atoms): 4 s on 8 vCPUs (AMD EPYC).", "PBEsol single points on r²SCAN's structures, in the DFT code (56 atoms): 169 s on 16 vCPUs (Intel Xeon).", "LDA search for the perfect crystal's volume, in the DFT code (2 atoms): 4 s on 8 vCPUs (AMD EPYC).", "LDA single points on r²SCAN's structures, in the DFT code (56 atoms): 299 s on 16 vCPUs (Intel Xeon).", "TASK single points on r²SCAN's structures, in the DFT code (56 atoms): 595 s on 16 vCPUs (Intel Xeon)."]}